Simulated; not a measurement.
{"formula": "SrSe3", "space_group": "Pc", "property": "Bader charges", "method": {"name": "r²SCAN+rVV10, with Bader's analysis of the density", "program": "our DFT code", "known_error": "In our tests on over 100 crystals, our DFT code's and VASP's mean charges of an element differed by 0.01 e in the median, and by about 0.3 e at most, in perchlorates, where our DFT code's match a calculation with all the electrons."}, "notes": ["Sites are numbered by element in the order of the structure's list, and are given only where an element's atoms differ by 0.05 e or more.", "A Bader charge is not an oxidation state: in a salt it's usually smaller, and in an alloy it also counts how the atoms share the space.", "Our own script averages the atoms' charges, and gives any maximum of the density on a bond between two like atoms of a non-metal or metalloid to those atoms."], "caution": "The crystal's structure or ground state is in some doubt; see the notes after the results.", "values": {"mean_charges_e": {"Sr": 1.53, "Se": -0.51}, "charges_of_unlike_sites_e": {"Se1": -0.19, "Se2": -0.69, "Se3": -0.65}, "mean_basin_volumes_Å3": {"Sr": 19.6, "Se": 31.1}}, "structure": {"cell": {"a": 5.279, "b": 7.351, "c": 7.458, "beta": 128.67}, "sites": [["Sr", "2a", 0, 0.2412, 0], ["Se", "2a", 0.0123, 0.2088, 0.4639], ["Se", "2a", 0.3176, 0.4052, 0.7881], ["Se", "2a", 0.607, 0.1036, 0.4906]], "relaxed_in": "r²SCAN+rVV10", "starting_structure": "a calculated one from the Alexandria database"}, "ground_state": {"method": "r²SCAN+rVV10", "program": "our DFT code", "energy_above_hull_meV_per_atom": 45, "magnetic_order": "none"}, "notes_on_the_results": {"notes": ["The remaining notes are on the crystal's structure and ground state.", "Another structure of this formula, one built by analogy with a form of BaSe₃, in space group P-42_1m, lies 13 meV per atom below the crystal.", "At its size, the gap in r²SCAN+rVV10 is typically 20 to 40% too narrow, by our tests, and can be under half the real one."]}, "run_times": {"this_property": ["Our DFT code, r²SCAN+rVV10 single point with Bader charges (8 atoms, 168 k-points): 37 s on 4 vCPUs (AMD EPYC)."]}}